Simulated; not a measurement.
{"formula": "SrCaSi", "space_group": "Pnma", "property": "point defect", "of": {"defect": "Li on Ca's site"}, "method": {"name": "r²SCAN supercell at one k-point, searched from several starting structures in PBEsol, corrected for its size, and set against HSE06's band edges", "program": "VASP 6.6.1, with our DFT code for the band edges and the permittivity, and pydefect 0.10.1 for the correction", "known_error": "Twenty-four acceptors' levels were 0.26 eV from measured ones on average, and mostly too deep; formation energies were 0.5 eV off for Schottky and Frenkel pairs, nearly all in halides, and a like calculation of neutral oxygen vacancies was 0.8 eV off."}, "notes": ["Charges from +1 to −1 were calculated, in a supercell of 48 atoms whose images lie 12.2 Å apart. There, at one mean-value k-point, away from Γ, VASP relaxed ten defect structures with PBEsol, and then, with r²SCAN, the best at each charge that the defect held. A relaxation stops, often at its first step in the second functional, once it is predicted to gain under 4 meV more in the first or 8 meV in the second, and that gain is counted. One that runs out of steps may have up to 50 meV left. The size correction (after Kumagai and Oba) uses a static permittivity of 23 to 26 by axis.", "Only the nearest neighbours are listed, so longer bonds may be left out."], "caution": "Some of these results are doubtful; see the notes after them.", "values": {"host_band_gap_eV": 0.86, "stable_charges": [0, -1], "transition_levels": [{"charges": "0/-1", "above_valence_band_eV": 0.01, "below_conduction_band_eV": 0.84, "kind": "shallow acceptor"}], "formation_energy_with_fermi_level_at_valence_band_top_eV": {"0": 0.81, "-1": 0.82}, "formation_energy_with_fermi_level_in_mid_gap_eV": 0.39, "growth_for_these_energies": {"favours_the_defect": "most", "chemical_potentials_from_elements_at_0_K_eV": {"Li": -0.17, "Ca": -0.56}, "in_equilibrium_with": ["solid LiSr₃Si₃ (structure by analogy)", "solid Li₂SrSi (structure by analogy)"]}}, "structure": {"cell": {"a": 8.098, "b": 4.933, "c": 9.097}, "sites": [["Sr", "4c", 0.0222, 0.25, 0.1794], ["Ca", "4c", 0.1475, 0.25, 0.5744], ["Si", "4c", 0.2681, 0.25, 0.895]], "relaxed_in": "r²SCAN", "starting_structure": "a measured one from the Crystallography Open Database"}, "ground_state": {"method": "r²SCAN", "program": "our DFT code", "energy_above_hull_meV_per_atom": 0, "magnetic_order": "none"}, "notes_on_the_results": {"notes": ["Aligned by the mean electrostatic potential, HSE06's valence-band top lies 0.15 eV below r²SCAN's, and its conduction-band bottom 0.01 eV above r²SCAN's, whose gap is 0.69 eV with the supercell's settings. Unless it is said below, a deep level stays put while those edges move, so its depth changes by that edge's shift.", "The level (0/−1) is shallow: no deeper state of its hole was found by a search that began in PBEsol, and a hydrogen-like model with a calculated band mass of 0.65 free-electron masses binds it by roughly 0.015 eV.", "At a charge of −1, it has 4 Si at 3.00 to 3.21 Å, 3 Sr at 3.46 to 3.51 Å and 2 Ca at 3.54 Å, where Ca had 4 Si at 3.04 to 3.09 Å, 2 Sr at 3.60 Å and 2 Ca at 3.69 Å.", "With the Fermi level at the valence-band top, the formation energy is 2.07 eV at a charge of +1. By these runs that charge is never stable, and in a larger cell the defect may not keep it.", "With the Fermi level less than 0.03 eV below the conduction-band bottom its energy is below zero, so it would form until it had pushed the Fermi level back.", "The remaining notes are on the crystal's structure and ground state.", "At its size, the gap in r²SCAN is typically 20 to 40% too narrow, by our tests, and can be under half the real one."]}, "run_times": {"this_property": ["Our DFT code, r²SCAN single point (12 atoms, 45 k-points): 8 s on 4 vCPUs (AMD EPYC).", "Our DFT code, HSE06 single point with band energies (12 atoms, 54 k-points, bands at 3 k-points): 2.5 min on 16 vCPUs (AMD EPYC).", "Our DFT code, r²SCAN single point with band energies (12 atoms, 54 k-points, bands at 4 k-points): 9 s on 4 vCPUs (AMD EPYC).", "Our DFT code, r²SCAN DFPT Γ-point phonons, permittivity and Born charges with their ground state (12 atoms, 108 k-points, 500-point k-mesh for the density and further k-points of its own for the field's response): 2.3 min on 16 vCPUs (AMD EPYC).", "pydefect, finite-size charge corrections, 9 runs: 2 to 3 s each on 4 vCPUs (AMD EPYC), summing to 19 s.", "Its runs, timed or not, include those on the perfect crystal, and any on an element, but not those behind its hull of competing phases."]}}